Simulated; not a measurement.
{"formula": "CsTbTe2", "space_group": "P6_3/mmc", "property": "relaxed structure and formation energy", "method": {"name": "r²SCAN+rVV10", "program": "our DFT code"}, "notes": ["A learned potential took the relaxation's first steps, and DFT finished it. No distortion of lower symmetry was looked for, except any that an order of spins or orbitals brings, so the crystal may be unstable against one.", "The values with spin–orbit coupling rest on a further run, with no atom moved. All the others leave it out. In our tests on six compounds, our DFT code and VASP differed by 0.01 eV per atom on average in the coupling's effect on the formation energy.", "The hull is built from a list of measured and predicted phases of these elements, in the same method. Most of those were relaxed by a learned potential and then loosely by DFT, which in a few left the potential's cell as it was.", "The formation energy is relative to bcc Cs, hcp Tb (taken without spin, though weak 5d moments would lower that metal by about 20 meV per atom in r²SCAN with 4f frozen) and trigonal Te.", "Tb is calculated as trivalent, with its 4f electrons held in the core, so their moment and levels are left out. Its PAW file is pslibrary's, regenerated with an added f projector that was set by agreement with VASP.", "Holding 4f in the core leaves false steps in formation energy from one lanthanide to the next. The energy above the hull mostly cancels these steps. A frozen 4f shell overstates the lanthanides' contraction. In our r²SCAN tests against measured cells, insulators' volumes were typically 2% too large with Pr or Nd and 1 to 2% too small with Dy to Tm, against 0.5% too large with Y, La or Lu.", "The gap in r²SCAN+rVV10 is typically 20 to 30% too narrow, by our tests.", "With spin–orbit coupling a gap in r²SCAN+rVV10 is usually too narrow, so it needn't be nearer the real one than the gap without.", "Its values with spin–orbit coupling are our DFT code's without it, plus the changes that VASP finds in r²SCAN, since our DFT code can't add it with our PAW files that hold 4f electrons in the core."], "caution": "Some of these results are doubtful; see the notes after them.", "structure": {"cell": {"a": 4.503, "c": 17.703}, "sites": [["Cs", "2c", "1/3", "2/3", 0.25], ["Tb", "2a", 0, 0, 0], ["Te", "4f", "1/3", "2/3", 0.5962]], "relaxed_in": "r²SCAN+rVV10", "before_relaxation": {"source": "a calculated one, made by putting other elements into a structure from the Materials Project or the Crystallography Open Database and relaxing it with the learned potential PET-OMat", "space_group": "P6_3/mmc", "cell": {"a": 4.569, "c": 17.847}, "sites": [["Cs", "2c", "1/3", "2/3", 0.25], ["Tb", "2a", 0, 0, 0], ["Te", "4f", "1/3", "2/3", 0.5952]]}}, "values": {"formation_energy_eV_per_atom": -1.671, "energy_above_hull_meV_per_atom": 0, "band_gap_eV": 1.55, "gap_is_direct": false, "least_direct_gap_eV": 2.34, "density_g_per_cm3": 5.84, "volume_Å3_per_atom": 38.86, "magnetic_order_without_4f_moments": "none", "formation_energy_with_spin_orbit_eV_per_atom": -1.658, "band_gap_with_spin_orbit_eV": 1.25, "least_direct_gap_with_spin_orbit_eV": 2.02, "dimensions_of_bonding": 3, "is_polar": false, "nearest_neighbours_Å": {"Tb–Te": 3.11, "Cs–Te": 3.76}, "neighbours": {"Cs": "6 Te at 3.76 Å [CsTe₆ trigonal prism]", "Tb": "6 Te at 3.11 Å [TbTe₆ octahedron]", "Te": "3 Tb at 3.11 Å and 3 Cs at 3.76 Å"}, "lowest_mixture_of_other_formulas": [{"formula": "Cs3Tb7Te12", "space_group": "Pmn2_1", "share_of_atoms": 0.786, "formation_energy_eV_per_atom": -1.683, "structure_is_from": "the Materials Project"}, {"formula": "Cs2Te", "space_group": "Pnma", "share_of_atoms": 0.214, "formation_energy_eV_per_atom": -1.257, "structure_is_from": "the Materials Project"}], "energy_above_that_mixture_meV_per_atom": -80}, "notes_on_the_results": {"notes": ["Through its 6 Te, Tb shares edges with 6 Tb. That count leaves out Cs.", "Another structure of this formula, one built by analogy with a form of CsNdTe₂, in space group R-3m, lies 2 meV per atom above the crystal, which counts as a tie, and has nearly the same volume.", "The relaxed crystal is itself among the listed phases, one built by analogy with a form of CsTbS₂.", "No moments survive from a start with parallel spins.", "The band gap is indirect, from Γ to M. The least direct gap lies at Γ.", "In VASP's r²SCAN, the gap with spin–orbit coupling is 1.31 eV, against 1.60 eV without it. Its band edges weren't searched for again with spin–orbit coupling, so its gap with that may be too wide."], "on_the_method": {"known_error": "On compounds with a large volume per atom in our tests, it missed measured formation enthalpies by 0.06 eV per atom and volumes by 1.7% on average. Its competing phases and elements may have used any of our builds. Put on one zero, their energies agreed within 0.13 meV per atom in nine of ten, but about one magnetic run in fifty ended in another state."}}, "run_times": {"relaxation_and_ground_state": ["The learned potential PET-OMat, first guess at the structure, which DFT may not use (8 atoms): 7 s on 4 vCPUs (AMD EPYC).", "Our DFT code, r²SCAN+rVV10 single point (8 atoms, 50 k-points, spin-polarised): 14 s on 4 vCPUs (Intel Xeon).", "Our DFT code, r²SCAN+rVV10 relaxation (8 atoms, 50 k-points, 5 steps): 30 s on 4 vCPUs (Intel Xeon).", "Our DFT code, r²SCAN+rVV10 relaxation (8 atoms, 192 k-points, 5 steps): 12 s on 16 vCPUs (Intel Xeon).", "Our DFT code, r²SCAN+rVV10 single point with band energies, 3 runs (8 atoms, 50 k-points): from 22 s (bands at 19 k-points) to 23 s (bands at 44 k-points) on 4 vCPUs (Intel Xeon), summing to 67 s."]}}